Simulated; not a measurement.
{"property": "formation energy and charge levels of a defect in a 2D semiconductor or insulator", "host": "monolayer arsenene (buckled honeycomb)", "formula": "As", "defect": "Se on a site of As", "symbol": "Se_As", "series": ["Atoms on a site of As, in monolayer arsenene, with what is put in changing", "Monolayers with Se on the site of an atom, with the host changing"], "method": "Plane-wave PAW DFT in our DFT code, on a free-standing monolayer that repeats only in its plane, with no symmetry and no vibrations. r²SCAN+rVV10 made 58 rough relaxations in a cell of 32 sites at one k-point, from different sites, remade bonds, random moves and net spins, and from the lowest neutral shapes among 120 relaxations in a learned potential. The search had no starts from the learned potential PET-MAD. In 3,051 other cases its starts gave a neutral form over 0.1 eV (4% of a typical gap) below the other first starts' in 1.0%, and such a form of another defect in 2.4%. That test covered only neutral states. r²SCAN+rVV10 relaxed the lowest few at each charge in the main cell of 72 sites at Γ, and HSE06, which has no dispersion here, relaxed the lowest few of those, and each charge's shape at the next. r²SCAN+rVV10 also tried HSE06's lowest. rev-vdW-DF2 relaxed only r²SCAN+rVV10's lowest, or failing that HSE06's. Each of these three functionals has its own lattice, which is held. Forces were brought under 0.025 eV/Å. The charges from −2 to +2 were tried. The screened hybrid is a single point on HSE06's structure. It is r²SCAN with a share of exact exchange that follows the sheet's calculated screening, from 8% at short range to 100% at long range. Spin–orbit coupling is only in the values that name it, which are single points with any moment along the normal. Each listed charge's lowest state in the main cell was tested by our DFT code's search for lower electronic states. A charged cell is corrected to a lone defect by our own form of the dielectric-slab correction (after Komsa and others, Phys. Rev. X 4, 031044), with r²SCAN+rVV10's static polarisabilities and the far atoms' potentials.", "lab_check_and_known_error": "This kind missed its lab check for levels, sites and ionisation energies, and passed it for the type of doping. The levels were measured by tunnelling in Mo and W dichalcogenides on substrates, while these sheets are free, and are themselves uncertain by 0.1 to 0.35 eV. With spin–orbit shifts added, HSE06's one-electron levels missed 21 measured depths by 0.30 eV on average (14% of the gap, against a mark of 10%), mostly by being shallower, and ordered 87% of clearly different pairs rightly. Its charge transition levels missed 12 by 0.29 eV (15%), the screened hybrid's by 0.27 (14%), and both ordered only 55% rightly. HSE06 had the measured type of doping in 24 of 26 cases, and the site, shape or spin in 10 of 14, some of them measured on thicker crystals, and two hosts' ionisation energies missed by 3% on average. Before doubtful measurements were set aside those were 25 of 29, 10 of 15 and, for three hosts, 6%. No formation energy was checked against a measurement. In r²SCAN+rVV10, and mostly in Mo and W dichalcogenides, a cell about twice as large moved formation energies and levels by 0.02 eV on average (under 1% of the mean energy or gap), though a shallow carrier's can move by 0.2. In that functional VASP repeated 49 formation energies to 0.02 eV on average (0.7% of their mean size), and 99 levels to under 0.01 eV (0.3% of the gap). In 59 cases from across this kind, a search with three times the starts found an HSE06 state that was over 0.1 eV lower (4% of a typical gap) at 10 of 195 charges, by up to 0.85 eV, though at none in a Mo or W dichalcogenide.", "definitions": "A defect counts as named while its guests stay near their sites and no other atom leaves its own by most of a bond. Other defects of the same atoms, such as swaps, weren't searched in full. Charge transition levels are thermodynamic, between the lowest shapes and spins found at each charge, and include the weakly screened energy of charging a sheet in vacuum. Of the band gaps, only the screened hybrid's and G₀W₀'s have that energy too, so a level just beyond another method's edge (a negative depth) can be inside a free sheet's gap. The screened hybrid's depths can be a few tenths of an eV too large, as its gap is mostly wider than G₀W₀'s and lacks spin–orbit coupling. A substrate or a dielectric would narrow the gap, and make donors and acceptors shallower. A carrier spreads over the cell if its mean weight on the outer half of the atoms is over 60% of that on all. A charge that is only such a carrier isn't counted, and a method that doesn't hold a charge has no value for its levels. A defect that is positive at mid-gap acts as a donor, and one that is negative as an acceptor, while a neutral one may still be a deep trap. There two charges are given where a level lies within 0.1 eV, and a neutral defect's spread carrier counts as given up. The screening length is 2π times the in-plane polarisability. One-electron levels are Kohn–Sham eigenvalues above that method's valence band, aligned by the far atoms with no charge correction. They're among the ten bands on either side of the last filled one, less those that spread over the cell. Without spin or spin–orbit coupling each holds two electrons. HSE06's solid reservoirs have r²SCAN+rVV10's cells, which are scaled to its own minimum unless they hold layers, chains or molecules. In a limit that is rich in one of the host's elements, the monolayer sets the other's, and no further compound is considered. A method in which the monolayer is unstable against its elements has no such limits. Heights count from the bent sheet, and nearest atoms are in Å from the defect's middle, with z along the normal. Moments are Hirshfeld's. A small v is a vacancy.", "notes": ["At the charge +2, r²SCAN+rVV10 didn't hold a further hole at the defect.", "At the charge -2, r²SCAN+rVV10 didn't hold a further electron at the defect."], "host_values": {"lattice_constants_Å": {"HSE06": [3.566], "r²SCAN+rVV10": [3.562], "rev-vdW-DF2": [3.593]}, "bonds_in_HSE06_Å": {"As–As": [2.47]}, "band_gap_eV": {"HSE06": 2.27, "screened hybrid": 3.08, "r²SCAN+rVV10": 1.92, "rev-vdW-DF2": 1.56, "r²SCAN+rVV10 with spin–orbit coupling": 1.8, "G₀W₀ from r²SCAN, on HSE06's structure": 3.05}, "valence_band_from_the_vacuum_eV": {"HSE06": -5.86, "screened hybrid": -6.29, "r²SCAN+rVV10": -5.67, "rev-vdW-DF2": -5.49, "r²SCAN+rVV10 with spin–orbit coupling": -5.54}, "static_screening_length_in_r²SCAN+rVV10_Å": 25.6}, "formation_energy_when_neutral_eV": {"from solid Se (P3_121) and solid As (R-3m)": {"HSE06": 0.74, "r²SCAN+rVV10": 0.72, "rev-vdW-DF2": 0.69}, "with As from the monolayer itself": {"HSE06": 0.71, "r²SCAN+rVV10": 0.82, "rev-vdW-DF2": 0.82}}, "charge_with_the_Fermi_level_at_mid_gap": {"HSE06": "0", "screened hybrid": "0", "r²SCAN+rVV10": "0", "rev-vdW-DF2": "0"}, "charges_stable_within_the_gap": {"HSE06": [1, 0, -1], "screened hybrid": [1, 0, -1]}, "charge_transition_levels": [{"transition": "(+1/0)", "from_the_vacuum_eV": {"HSE06": -4.92, "screened hybrid": -5.02, "r²SCAN+rVV10": -4.97, "rev-vdW-DF2": -4.9, "r²SCAN+rVV10 with spin–orbit coupling": -4.97}, "above_the_valence_band_eV": {"HSE06": 0.94, "screened hybrid": 1.27, "r²SCAN+rVV10": 0.7, "rev-vdW-DF2": 0.59, "r²SCAN+rVV10 with spin–orbit coupling": 0.58}, "below_the_conduction_band_eV": {"HSE06": 1.33, "screened hybrid": 1.81, "r²SCAN+rVV10": 1.22, "rev-vdW-DF2": 0.97, "r²SCAN+rVV10 with spin–orbit coupling": 1.22}}, {"transition": "(0/-1)", "from_the_vacuum_eV": {"HSE06": -3.97, "screened hybrid": -3.97, "r²SCAN+rVV10": -3.99, "rev-vdW-DF2": -4.11, "r²SCAN+rVV10 with spin–orbit coupling": -3.99}, "above_the_valence_band_eV": {"HSE06": 1.88, "screened hybrid": 2.32, "r²SCAN+rVV10": 1.68, "rev-vdW-DF2": 1.38, "r²SCAN+rVV10 with spin–orbit coupling": 1.55}, "below_the_conduction_band_eV": {"HSE06": 0.39, "screened hybrid": 0.76, "r²SCAN+rVV10": 0.24, "rev-vdW-DF2": 0.18, "r²SCAN+rVV10 with spin–orbit coupling": 0.24}}], "agreement_of_the_methods": "HSE06, r²SCAN+rVV10 and rev-vdW-DF2 agree on the sign of the formation energy from the elements, and span 0.05 eV, or 7% of the largest. HSE06, screened hybrid, r²SCAN+rVV10 and rev-vdW-DF2 agree on its charge at mid-gap. From the vacuum, the 4 functionals' (+1/0) levels span 0.12 eV, or 5% of HSE06's gap. From the vacuum, the 4 functionals' (0/-1) levels span 0.14 eV, or 6% of HSE06's gap.", "states": [{"charge": 1, "method": "HSE06", "net_spin_μB": 0, "structure": "One Se lies 0.08 Å inwards from a site of As, with 3 As at 2.47 Å.", "Bader_charges_e": ["Se -0.30"], "one_electron_levels_in_the_gap_eV": {"HSE06": ["1.84: empty, 87% on As, 13% on Se", "2.05 (×2): empty, 89% on As, 11% on Se"], "r²SCAN+rVV10 with spin–orbit coupling": ["1.33 (×2): empty", "1.52 (×4): empty"]}, "charge_correction_eV": 0.72, "nearest_atoms": ["Se 0.00 0.00 0.65", "As -1.84 -1.06 -0.63", "As 0.00 2.12 -0.63", "As 1.84 -1.06 -0.63", "As -1.81 3.10 0.74", "As 1.78 -3.11 0.74", "As 1.81 3.10 0.74", "As -3.59 0.02 0.74", "As -1.78 -3.11 0.74", "As 3.59 0.02 0.74"]}, {"charge": 0, "method": "HSE06", "net_spin_μB": 1, "structure": "One Se lies 0.32 Å outwards and 0.24 Å sideways from a site of As, with 2 As at 2.41 Å. From it, that site's other neighbours are 1 As at 3.25 Å. The sheet bends by 0.2 Å across the cell.", "largest_moments_μB": ["As 0.62", "Se 0.12"], "Bader_charges_e": ["Se -0.39"], "one_electron_levels_in_the_gap_eV": {"HSE06": ["0.39: up, filled, 84% on As, 16% on Se", "1.83: down, empty, 91% on As, 9% on Se"], "r²SCAN+rVV10 with spin–orbit coupling": ["0.37: filled", "1.37: empty"]}, "nearest_atoms": ["Se 0.00 0.00 1.11", "As -1.57 -1.09 -0.36", "As 0.16 1.90 -0.36", "As 2.20 -1.27 -0.91", "As -1.61 3.05 0.90", "As -3.44 -0.13 0.90", "As 2.04 -3.18 0.60", "As 3.77 -0.18 0.60", "As -1.54 -3.24 0.85", "As 2.04 2.96 0.84"]}, {"charge": -1, "method": "HSE06", "net_spin_μB": 0, "structure": "One Se lies 0.56 Å outwards and 0.32 Å sideways from a site of As, with 2 As at 2.40 Å. From it, that site's other neighbours are 1 As at 3.82 Å. The sheet bends by 0.3 Å across the cell.", "Bader_charges_e": ["Se -0.41"], "one_electron_levels_in_the_gap_eV": {"HSE06": ["1.18: filled, 98% on As"], "r²SCAN+rVV10 with spin–orbit coupling": ["1.01 (×2): filled"]}, "charge_correction_eV": 0.69, "nearest_atoms": ["Se 0.00 0.00 1.39", "As -1.42 -1.10 -0.20", "As 0.24 1.78 -0.20", "As 2.43 -1.40 -1.20", "As -3.37 -0.19 1.00", "As -1.52 3.01 1.00", "As 2.08 -3.11 0.49", "As 3.73 -0.25 0.49", "As -1.46 -3.31 0.90", "As 2.14 2.92 0.90"]}], "run_times": ["r²SCAN+rVV10 single point in our DFT code (32 atoms): 14 s on 4 vCPUs (AMD EPYC).", "r²SCAN+rVV10 rough relaxations of the search, up to eight in turn, in our DFT code, 18 runs (32 atoms): 53 to 1,478 s each on 4 vCPUs (AMD EPYC, AMD EPYC 9755).", "relaxations with a learned potential, and not DFT (32 atoms): 6 s on one shared H100.", "r²SCAN+rVV10 single point in our DFT code, 5 runs (72 atoms): 25 to 90 s each on 16 vCPUs (AMD EPYC, AMD EPYC 9755, Intel Xeon, Intel Xeon 6975P-C).", "r²SCAN+rVV10 relaxation in our DFT code, 10 runs (72 atoms): 86 to 695 s each on 16 vCPUs (AMD EPYC 9755, Intel Xeon 6975P-C).", "HSE06 single point in our DFT code (72 atoms): 18 s on one H200.", "HSE06 relaxation in our DFT code, 8 runs (72 atoms): 12 to 27 s each on one H100.", "HSE06 search for a lower electronic state in our DFT code, 3 runs (72 atoms): 23 to 29 s each on one H100.", "r²SCAN+rVV10 search for a lower electronic state in our DFT code, 3 runs (72 atoms): 178 to 195 s each on 16 vCPUs (AMD EPYC 9755, Intel Xeon 6975P-C).", "screened hybrid single point in our DFT code (72 atoms): 23 s on one H200.", "screened hybrid single point with a search for a lower electronic state in our DFT code, 3 runs (72 atoms): 30 to 59 s each on one H100.", "rev-vdW-DF2 single point in our DFT code (72 atoms): 17 s on 16 vCPUs (AMD EPYC).", "rev-vdW-DF2 relaxation with a search for a lower electronic state in our DFT code, 3 runs (72 atoms): 116 to 305 s each on 16 vCPUs (AMD EPYC 9755).", "r²SCAN+rVV10 spin–orbit single point in our DFT code (72 atoms): 10 s on one H200.", "r²SCAN+rVV10 spin–orbit single point with a search for a lower electronic state in our DFT code, 3 runs (72 atoms): 11 to 23 s each on one H100."]}